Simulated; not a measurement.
{"fragment": "Al(N(CH3)2)3", "formula": "AlC6H18N3", "covered_by": "Cl*, 14 in the cell, or 6.9 a nm²", "face": "Al₃Sc(111)", "about": "Part of a network of reactions for the thermal atomic layer deposition of Al3Sc on itself. The slab was cut from the crystal at rev-vdW-DF2's lattice (a = 4.094 Å), and is 7.3 Å thick, with its lowest 50% of atoms held and Al and Sc outermost. In rev-vdW-DF2 it had the lowest surface energy of 9 endings of 5 low-index faces that aren't polar, each in its smallest cell, at chemical potentials midway between those of the film's equilibria with its two neighbouring solids. In rev-vdW-DF2's tests of this slab with Cl, CO and an adatom, a finer k-mesh than the energies' moved an energy of adsorption by up to 0.03 eV (2.3%), a wider cell (where the site was the same) by 0.04 eV (2.8%), and more held layers by 0.11 eV (7.6%), where the percentages are of those energies' mean size.", "method": "Plane-wave PAW DFT in our DFT code. rev-vdW-DF2 made the structures and vibrations, from starts that learned potentials proposed, and r²SCAN+rVV10, optB88-vdW and RPBE are single points on those structures. optB88-vdW is close kin to rev-vdW-DF2, so their agreement shows little. RPBE has no dispersion, so it binds large fragments too weakly, to the slab and to each other. A star marks what is adsorbed. Energies are electronic, with no zero-point energy unless they say so. PET-MAD ran with D3 dispersion. The slab is Al84Sc28, with its lowest 56 atoms held, in a cell of 2.03 nm² by 27.5 Å, with a dipole correction. Its k-mesh is 2×2 shifted for structures and 2×2 shifted for energies, which are extrapolated from a Gaussian smearing of 0.2 eV. Each energy had a search for lower electronic states. rev-vdW-DF2's also tested for a magnet, and the other methods have spin only where it found one. In a bond or a structure the slab's atoms are marked (s) and the layer's (l), and z is from the slab's highest atom under the layer alone. Atoms count as bonded within 1.22 times the sum of their covalent radii plus 0.1 Å, and hollows of different stacking aren't told apart. Wavenumbers are with the slab held still, so by the reduced mass the stretch of a bond to one of its atoms is too low, by up to about half where that atom is much the lighter. The layer is held still too, so the stretch of a heavy atom's bond to one of its light atoms can be several times too low. The layer's copies are spectators, and whatever the equation names is added to them. Every structure has that same count, which stay whole on the slab but are arranged anew, and its energy is taken against the layer alone, as its own search arranged it, which needn't be the lowest way. What is added can squeeze the spectators into the rest of a small cell, which can cost more than on a wide face at this coverage. Only a metal atom that is added, bare or in a complex, may bond to spectators, and not if one of its ligands is their like. Any other bond to one counts as another species, and so as another step. Whether such a layer would form, or last at a process's temperature, isn't tested here.", "the_layer_alone_in_rev-vdW-DF2": {"copies_by_their_bonds": {"Cl to 1 Al and 1 Sc": 10, "Cl to 2 Al and 1 Sc": 4}}, "known_errors": ["Against 9 binding energies of H, O and small molecules on Ru, Rh and Ir, derived from measurements, the mean absolute error was 0.33 eV (29% of the mean size) in rev-vdW-DF2, 0.49 (43%) in r²SCAN+rVV10, 0.33 (29%) in optB88-vdW and 0.29 (25%) in RPBE. In rev-vdW-DF2, all of them were too strong. RPBE's error is mostly that of NH₃ and two alkanes, which it binds too weakly or not at all. In rev-vdW-DF2, 7 differences between them of over 0.2 eV (0.61 on average) were 25% off, and 100% had the right sign. So rev-vdW-DF2 missed our pass mark (0.2 eV and 25%, with differences under 50% off and 85% right in sign). Trends between faces are barely tested. No measured case had a halogen, a precursor or a large ligand, or was on Mo or a compound.", "In all 26 whole reactions that were checked against tabulated enthalpies (of metal halides, carbonyls and RuO₄), all four methods put the way from the gaseous precursor to the film too far uphill, by a mean 1.6 to 1.9 eV a molecule (47% to 57% of the mean size). Their spread doesn't show this error, and how it's shared among the steps is unknown.", "That check is of clean faces. Among spectators only two values were checked, water's binding among O on Ru and CO's barrier to burning among O on Rh (with 0.44 of a layer, against the measured 0.5), and the mean absolute error was 0.18 eV (20% of the mean size) in rev-vdW-DF2, 0.33 (37%) in r²SCAN+rVV10, 0.18 (21%) in optB88-vdW and 0.27 (30%) in RPBE. These are too few for a pass.", "A lower arrangement may exist. A fragment that is no step's reactant has seldom had such a start.", "Of 161 random states and tops on covered faces, a search twice as long from another seed found one lower by over 0.1 eV for 29 (18%), by 1.12 eV at most, and only a higher one for 25. It found one for 1 of the 2 that had none.", "In 14 random cases with no spin in the narrower cells, VASP's r²SCAN+rVV10 gave the saddles' heights over their two ends within 0.008 eV of this program's on average (1.0% of their mean size), and 0.04 eV at worst."], "search": "The learned potential PET-MAD relaxed 56 starts, and then 32 changes to the lowest. The starts brought the free molecule down onto the layer or into a hole in it, or took its poses from the clean face, so a lower form may lie behind a barrier. Another learned potential relaxed the lowest again. DFT relaxed 4 of the proposed structures.", "reaction": "Al(N(CH3)2)3(g) → Al(N(CH3)2)3*", "its_energy_eV": {"covered": {"rev-vdW-DF2": -1.15, "r²SCAN+rVV10": -1.41, "optB88-vdW": -1.36, "RPBE": 1.5, "range": "2.91 eV, 215% of their mean size (0.26 eV without RPBE)", "signs": "differ, but only by RPBE's"}, "clean": {"rev-vdW-DF2": -2.03, "r²SCAN+rVV10": -2.13, "optB88-vdW": -2.14, "RPBE": -0.32}}, "rise_from_the_clean_face_eV": {"rev-vdW-DF2": 0.88, "r²SCAN+rVV10": 0.72, "optB88-vdW": 0.78, "RPBE": 1.82, "range": "1.10 eV, 105% of their mean size (0.16 eV without RPBE)", "signs": "agree"}, "entrance": "PET-MAD pressed the molecule through the layer onto the slab and lifted it off in several ways, and DFT relaxed only the highest point of the lowest one or two, with the height of its centre held and springs that keep its bonds from stretching far, which can raise it. A point whose layer then moved by over 0.8 Å is passed over, so the easiest way in may be lower. It lay 3.0 Å from the slab, and at -0.40 eV against the free molecule in rev-vdW-DF2. So no clear barrier over the gas was seen, but the potential may hide one further in. The layer moved by up to 0.4 Å in that relaxation, so a point further in may lie higher.", "in_rev-vdW-DF2": {"bonded": "Al to 2 Al and 1 Sc; N to 1 Sc; N to 1 Al", "bonded_on_the_clean_face": "Al to 2 Al and 1 Sc; N to 1 Sc; N to 1 Al", "bonds_to_the_slab_Å": {"Al1–Al(s)": [2.76, 2.91], "Al1–Sc(s)": [3.05], "N6–Sc(s)": [2.34], "N24–Al(s)": [2.04]}, "own_bonds_Å": {"Al1–N6": 1.91, "C2–N6": 1.49, "N6–C7": 1.48, "Al1–N15": 1.8, "C11–N15": 1.45, "N15–C16": 1.44, "Al1–N24": 1.95, "C20–N24": 1.49, "N24–C25": 1.48}, "bader_charge_e": -0.3, "bader_charges_e": {"Al1": 2.13, "C2": 0.27, "N6": -1.39, "C7": 0.3, "C11": 0.35, "N15": -1.39, "C16": 0.37, "C20": 0.28, "N24": -1.51, "C25": 0.29}, "work_function_eV": {"the_layer_alone": 4.98, "with_it": 4.57}, "to_the_nearest_spectators_Å": ["H5–Cl(l) 2.31", "H22–Cl(l) 2.54", "H19–Cl(l) 2.66"], "structure_Å": "Al1 0.00 0.00 2.41; C2 -1.84 1.80 3.04; H3 -2.46 0.99 2.63; H4 -1.73 1.63 4.12; H5 -2.37 2.75 2.90; N6 -0.51 1.84 2.37; C7 0.26 2.93 3.00; H8 -0.28 3.89 2.90; H9 1.24 3.06 2.53; H10 0.41 2.76 4.08; C11 -0.36 -0.42 5.17; H12 0.24 -1.15 5.76; H13 -1.29 -0.24 5.75; H14 0.21 0.52 5.15; N15 -0.64 -0.90 3.84; C16 -1.38 -2.14 3.85; H17 -2.35 -2.04 4.38; H18 -0.82 -2.96 4.34; H19 -1.61 -2.46 2.82; C20 2.19 -1.61 2.88; H21 1.52 -2.36 2.44; H22 3.23 -1.91 2.69; H23 2.01 -1.62 3.97; N24 1.93 -0.25 2.34; C25 2.81 0.69 3.08; H26 3.85 0.34 3.04; H27 2.78 1.69 2.64; H28 2.51 0.75 4.14; Sc(s) -0.28 1.89 0.04; Al(s) -0.81 -0.92 -0.06; Al(s) 2.03 0.02 0.33; Cl(l) -3.27 4.57 1.79; Cl(l) 5.34 -2.90 1.69; Cl(l) -3.13 -4.36 1.74"}, "run_times": ["a search for a fragment's layers with the learned potential PET-MAD (147 atoms): 6,198 s on 16 vCPUs (Intel Xeon).", "anneals by molecular dynamics, and relaxations with a learned potential, and not DFT (126 atoms): 127 s on one shared H100.", "relaxations with a learned potential, and not DFT, 2 runs (126 to 154 atoms): 2 to 3 s each on one shared H100.", "rev-vdW-DF2 relaxation of a slab in our DFT code, 9 runs (126 to 154 atoms): 99 to 401 s each on 16 vCPUs (AMD EPYC, Intel Xeon).", "rev-vdW-DF2 single point on a slab in our DFT code, with a search for lower electronic states, 7 runs (126 to 154 atoms): 47 to 373 s each on 16 vCPUs (AMD EPYC, Intel Xeon).", "a search for a fragment's poses with the learned potential PET-MAD (140 atoms): 1,860 s on 16 vCPUs (Intel Xeon).", "a search for a fragment's poses among spectators with the learned potential PET-MAD (154 atoms): 1,308 s on 16 vCPUs (Intel Xeon).", "r²SCAN+rVV10 single point on a slab in our DFT code, with a search for lower electronic states, 4 runs (126 to 154 atoms): 110 to 344 s each on 16 vCPUs (AMD EPYC, Intel Xeon).", "optB88-vdW single point on a slab in our DFT code, with a search for lower electronic states, 4 runs (126 to 154 atoms): 37 to 91 s each on 16 vCPUs (AMD EPYC, Intel Xeon).", "RPBE single point on a slab in our DFT code, with a search for lower electronic states, 4 runs (126 to 154 atoms): 37 to 125 s each on 16 vCPUs (AMD EPYC, Intel Xeon).", "rev-vdW-DF2 force constants of an adsorbate by finite differences in our DFT code, 5 runs (154 atoms): 944 to 1,830 s each on 16 vCPUs (AMD EPYC, Intel Xeon).", "rev-vdW-DF2 relaxation with a molecule's height held in our DFT code, with the learned potential PET-MAD choosing the steps, 2 runs (154 atoms): 391 to 583 s each on 16 vCPUs (Intel Xeon)."]}